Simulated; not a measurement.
{"material": "amorphous Zr₀.₇Er₀.₃O₁.₈₅ on 4H-SiC", "family": "amorphous insulators on GaN and silicon carbide", "design": {"channel": "4H-SiC", "host": "Zr", "guest": "Er", "share": 0.3, "nitrogen": 0}, "what": "one periodic stack of amorphous Zr₀.₇Er₀.₃O₁.₈₅ and 4H-SiC(0001), with two interfaces", "formula": "Er10Zr23C120H24O73Si120", "method": "Quenched from the melt with the learned potential PET-MAD, and partly relaxed in r²SCAN (our DFT code) with the channel's inner planes held. The barriers use this stack's line-up, HSE06 edges for the channel, and dielectric-dependent PBE0 edges for the vibrating glass. The channel is two mirrored halves, whose backs are capped with hydrogen and face each other across a gap.", "check_against_measurements": {"summary": "Barriers for holes were compared with 18 photoemission values from three groups, mostly of simple oxides on GaN. A change of insulator within one group's values was 0.63 eV off, against 1.03 eV for predicting no change, but among the metal oxides alone it was hardly better than predicting no change. Barriers for electrons failed the same check (1.6 eV off, no better than no change), and oxynitrides, the interface's own dipole and the other properties are unchecked.", "properties": {"barrier for holes": {"bar": "missed, with an error in a change of 0.63 eV, where 0.5 was allowed and predicting no change gives 1.03", "least_change_taken_as_resolved": "0.65 eV"}}, "failed": {"barrier for electrons": "an error in a change of 1.63 eV, against a bar of 0.50 and 1.60 for predicting no change"}}, "known_limit": "Against 12 measured cases on GaN and SiC, ten of this method's conduction edges were within about 0.8 eV, as often high as low. MgO's was about 3 eV too low, and that of an oxide of Al and Ti 1.5 eV too high. So a change in the barrier for electrons between insulators was no better than predicting none. Where our DFT code holds a lanthanide's 4f shell in the core, it uses pslibrary's PAW files with an added f projector. That projector was set by agreement with VASP, so a repeat in VASP isn't wholly independent.", "caveats": ["The learned potential treated Er as Y. DFT has Er with its 4f shell in the core, so the edges leave out any 4f levels.", "By our own rule, a cell is partly crystallised if its cations' strongest Bragg peak is over half a perfect crystal's. Glassy ones have 0.15 to 0.4 of it, and some lie between.", "The hybrid's gaps of these glasses can miss those of real films by about 2 eV either way. Silica's is 9.9 eV against a measured 8.9 (Afanas'ev and Stesmans, 2000), and MgO's barriers on GaN are 2.3 eV for holes and 0.1 for electrons, against a measured 1.2 and 2.8 (Supardan and colleagues, 2019)."], "quench_ps": 13.8, "partly_crystallised": false, "strongest_bragg_peak_of_the_cations": 0.396, "barriers_ev": {"electrons": 0.426, "holes": 2.211}, "r2scan_gap_at_one_k_point_ev": 2.712, "largest_force_left_ev_angstrom": 0.043, "structure_from_learned_potential": {"lattice_angstrom": [[9.228, 5.328, 0.0], [-9.228, 5.328, 0.0], [0.0, 0.0, 44.662]], "sites_fractional": [["Si", 0.9989, 0.4989, 0.6147], ["Si", 0.1638, 0.8315, 0.6145], ["Si", 1.0, 0.0009, 0.6136], ["Si", 0.1643, 0.3336, 0.6142], ["Si", 0.3326, 0.6674, 0.614], ["Si", 0.3345, 0.1673, 0.6147], ["Si", 0.4979, 0.5008, 0.6133], ["Si", 0.6633, 0.8344, 0.6124], ["Si", 0.4996, 0.997, 0.6139], ["Si", 0.6657, 0.3337, 0.6138], ["Si", 0.8306, 0.6707, 0.6135], ["Si", 0.8341, 0.1682, 0.6133], ["C", 0.1651, 0.6664, 0.6003], ["C", 0.3327, 0.9993, 0.6008], ["C", 0.1675, 0.1672, 0.6004], ["C", 0.331, 0.4998, 0.6], ["C", 0.4981, 0.8331, 0.5988], ["C", 0.4992, 0.3331, 0.5999], ["C", 0.6641, 0.6678, 0.5992], ["C", 0.8333, 0.0007, 0.5997], ["C", 0.6657, 0.1666, 0.6], ["C", 0.8317, 0.5016, 0.6005], ["C", 0.9995, 0.8345, 0.5995], ["C", 0.9989, 0.3336, 0.5993], ["Si", 0.1663, 0.6666, 0.5577], ["Si", 0.3331, 0.9998, 0.5578], ["Si", 0.167, 0.1667, 0.5576], ["Si", 0.3326, 0.4999, 0.5575], ["Si", 0.4994, 0.8333, 0.557], ["Si", 0.4997, 0.333, 0.5574], ["Si", 0.6661, 0.6667, 0.5571], ["Si", 0.8336, 0.0002, 0.5572], ["Si", 0.6665, 0.1667, 0.5574], ["Si", 0.833, 0.5003, 0.5577], ["Si", 0.0001, 0.8335, 0.5573], ["Si", 0.9999, 0.3336, 0.5573], ["C", 0.1667, 0.5, 0.5432], ["C", 0.3333, 0.8333, 0.5432], ["C", 0.1667, 1.0, 0.5432], ["C", 0.3333, 0.3333, 0.5432], ["C", 0.5, 0.6667, 0.5432], ["C", 0.5, 0.1667, 0.5432], ["C", 0.6667, 0.5, 0.5432], ["C", 0.8333, 0.8333, 0.5432], ["C", 0.6667, 1.0, 0.5432], ["C", 0.8333, 0.3333, 0.5432], ["C", 0.0, 0.6667, 0.5432], ["C", 0.0, 0.1667, 0.5432], ["Si", 0.1667, 0.5, 0.5008], ["Si", 0.3333, 0.8333, 0.5008], ["Si", 0.1667, 1.0, 0.5008], ["Si", 0.3333, 0.3333, 0.5008], ["Si", 0.5, 0.6667, 0.5008], ["Si", 0.5, 0.1667, 0.5008], ["Si", 0.6667, 0.5, 0.5008], ["Si", 0.8333, 0.8333, 0.5008], ["Si", 0.6667, 1.0, 0.5008], ["Si", 0.8333, 0.3333, 0.5008], ["Si", 0.0, 0.6667, 0.5008], ["Si", 0.0, 0.1667, 0.5008], ["C", 0.1667, 0.6667, 0.4867], ["C", 0.3333, 0.0, 0.4867], ["C", 0.1667, 0.1667, 0.4867], ["C", 0.3333, 0.5, 0.4867], ["C", 0.5, 0.8333, 0.4867], ["C", 0.5, 0.3333, 0.4867], ["C", 0.6667, 0.6667, 0.4867], ["C", 0.8333, 0.0, 0.4867], ["C", 0.6667, 0.1667, 0.4867], ["C", 0.8333, 0.5, 0.4867], ["C", 0.0, 0.8333, 0.4867], ["C", 0.0, 0.3333, 0.4867], ["Si", 0.1667, 0.6667, 0.4445], ["Si", 0.3333, 0.0, 0.4445], ["Si", 0.1667, 0.1667, 0.4445], ["Si", 0.3333, 0.5, 0.4445], ["Si", 0.5, 0.8333, 0.4445], ["Si", 0.5, 0.3333, 0.4445], ["Si", 0.6667, 0.6667, 0.4445], ["Si", 0.8333, 0.0, 0.4445], ["Si", 0.6667, 0.1667, 0.4445], ["Si", 0.8333, 0.5, 0.4445], ["Si", 0.0, 0.8333, 0.4445], ["Si", 0.0, 0.3333, 0.4445], ["C", 1.0, 0.5, 0.4305], ["C", 0.1667, 0.8333, 0.4305], ["C", 0.0, 0.0, 0.4305], ["C", 0.1667, 0.3333, 0.4305], ["C", 0.3333, 0.6667, 0.4305], ["C", 0.3333, 0.1667, 0.4305], ["C", 0.5, 0.5, 0.4305], ["C", 0.6667, 0.8333, 0.4305], ["C", 0.5, 1.0, 0.4305], ["C", 0.6667, 0.3333, 0.4305], ["C", 0.8333, 0.6667, 0.4305], ["C", 0.8333, 0.1667, 0.4305], ["Si", 1.0, 0.5, 0.3881], ["Si", 0.1667, 0.8333, 0.3881], ["Si", 0.0, 0.0, 0.3881], ["Si", 0.1667, 0.3333, 0.3881], ["Si", 0.3333, 0.6667, 0.3881], ["Si", 0.3333, 0.1667, 0.3881], ["Si", 0.5, 0.5, 0.3881], ["Si", 0.6667, 0.8333, 0.3881], ["Si", 0.5, 1.0, 0.3881], ["Si", 0.6667, 0.3333, 0.3881], ["Si", 0.8333, 0.6667, 0.3881], ["Si", 0.8333, 0.1667, 0.3881], ["C", 0.1667, 0.6667, 0.374], ["C", 0.3333, 0.0, 0.374], ["C", 0.1667, 0.1667, 0.374], ["C", 0.3333, 0.5, 0.374], ["C", 0.5, 0.8333, 0.374], ["C", 0.5, 0.3333, 0.374], ["C", 0.6667, 0.6667, 0.374], ["C", 0.8333, 0.0, 0.374], ["C", 0.6667, 0.1667, 0.374], ["C", 0.8333, 0.5, 0.374], ["C", 0.0, 0.8333, 0.374], ["C", 0.0, 0.3333, 0.374], ["H", 0.1667, 0.6667, 0.35], ["H", 0.3333, 0.0, 0.35], ["H", 0.1667, 0.1667, 0.35], ["H", 0.3333, 0.5, 0.35], ["H", 0.5, 0.8333, 0.35], ["H", 0.5, 0.3333, 0.35], ["H", 0.6667, 0.6667, 0.35], ["H", 0.8333, 0.0, 0.35], ["H", 0.6667, 0.1667, 0.35], ["H", 0.8333, 0.5, 0.35], ["H", 0.0, 0.8333, 0.35], ["H", 0.0, 0.3333, 0.35], ["Si", 0.0005, 0.503, 0.0024], ["Si", 0.1672, 0.8426, 0.0006], ["Si", 0.9997, 0.0046, 0.0], ["Si", 0.1651, 0.3368, 0.0008], ["Si", 0.3318, 0.669, 0.0009], ["Si", 0.3305, 0.1717, 0.0002], ["Si", 0.4983, 0.503, 0.9987], ["Si", 0.6681, 0.8367, 0.999], ["Si", 0.5008, 0.0053, 0.9991], ["Si", 0.6682, 0.3379, 0.999], ["Si", 0.8326, 0.6692, 0.9985], ["Si", 0.8332, 0.1704, 0.0009], ["C", 0.1672, 0.6731, 0.0142], ["C", 0.334, 0.0058, 0.014], ["C", 0.165, 0.1701, 0.0145], ["C", 0.3335, 0.5031, 0.0139], ["C", 0.5005, 0.8363, 0.0131], ["C", 0.5002, 0.3373, 0.0132], ["C", 0.6659, 0.6685, 0.0131], ["C", 0.8323, 0.0025, 0.0139], ["C", 0.6665, 0.1709, 0.0138], ["C", 0.8335, 0.5041, 0.0138], ["C", 0.998, 0.8359, 0.0136], ["C", 0.0001, 0.3365, 0.0152], ["Si", 0.167, 0.6681, 0.0567], ["Si", 0.3336, 0.0012, 0.0563], ["Si", 0.1662, 0.167, 0.0565], ["Si", 0.3339, 0.5005, 0.0564], ["Si", 0.5005, 0.8339, 0.056], ["Si", 0.5002, 0.3341, 0.0559], ["Si", 0.6665, 0.6668, 0.0558], ["Si", 0.8329, 0.0001, 0.0563], ["Si", 0.6664, 0.1675, 0.0561], ["Si", 0.8329, 0.5007, 0.0563], ["Si", 0.9993, 0.8335, 0.0562], ["Si", 0.9999, 0.3335, 0.057], ["C", 0.1667, 0.5, 0.0703], ["C", 0.3333, 0.8333, 0.0703], ["C", 0.1667, 1.0, 0.0703], ["C", 0.3333, 0.3333, 0.0703], ["C", 0.5, 0.6667, 0.0703], ["C", 0.5, 0.1667, 0.0703], ["C", 0.6667, 0.5, 0.0703], ["C", 0.8333, 0.8333, 0.0703], ["C", 0.6667, 1.0, 0.0703], ["C", 0.8333, 0.3333, 0.0703], ["C", 0.0, 0.6667, 0.0703], ["C", 0.0, 0.1667, 0.0703], ["Si", 0.1667, 0.5, 0.1128], ["Si", 0.3333, 0.8333, 0.1128], ["Si", 0.1667, 1.0, 0.1128], ["Si", 0.3333, 0.3333, 0.1128], ["Si", 0.5, 0.6667, 0.1128], ["Si", 0.5, 0.1667, 0.1128], ["Si", 0.6667, 0.5, 0.1128], ["Si", 0.8333, 0.8333, 0.1128], ["Si", 0.6667, 1.0, 0.1128], ["Si", 0.8333, 0.3333, 0.1128], ["Si", 0.0, 0.6667, 0.1128], ["Si", 0.0, 0.1667, 0.1128], ["C", 0.1667, 0.6667, 0.1269], ["C", 0.3333, 0.0, 0.1269], ["C", 0.1667, 0.1667, 0.1269], ["C", 0.3333, 0.5, 0.1269], ["C", 0.5, 0.8333, 0.1269], ["C", 0.5, 0.3333, 0.1269], ["C", 0.6667, 0.6667, 0.1269], ["C", 0.8333, 0.0, 0.1269], ["C", 0.6667, 0.1667, 0.1269], ["C", 0.8333, 0.5, 0.1269], ["C", 0.0, 0.8333, 0.1269], ["C", 0.0, 0.3333, 0.1269], ["Si", 0.1667, 0.6667, 0.1691], ["Si", 0.3333, 0.0, 0.1691], ["Si", 0.1667, 0.1667, 0.1691], ["Si", 0.3333, 0.5, 0.1691], ["Si", 0.5, 0.8333, 0.1691], ["Si", 0.5, 0.3333, 0.1691], ["Si", 0.6667, 0.6667, 0.1691], ["Si", 0.8333, 0.0, 0.1691], ["Si", 0.6667, 0.1667, 0.1691], ["Si", 0.8333, 0.5, 0.1691], ["Si", 0.0, 0.8333, 0.1691], ["Si", 0.0, 0.3333, 0.1691], ["C", 1.0, 0.5, 0.1831], ["C", 0.1667, 0.8333, 0.1831], ["C", 0.0, 0.0, 0.1831], ["C", 0.1667, 0.3333, 0.1831], ["C", 0.3333, 0.6667, 0.1831], ["C", 0.3333, 0.1667, 0.1831], ["C", 0.5, 0.5, 0.1831], ["C", 0.6667, 0.8333, 0.1831], ["C", 0.5, 1.0, 0.1831], ["C", 0.6667, 0.3333, 0.1831], ["C", 0.8333, 0.6667, 0.1831], ["C", 0.8333, 0.1667, 0.1831], ["Si", 1.0, 0.5, 0.2255], ["Si", 0.1667, 0.8333, 0.2255], ["Si", 0.0, 0.0, 0.2255], ["Si", 0.1667, 0.3333, 0.2255], ["Si", 0.3333, 0.6667, 0.2255], ["Si", 0.3333, 0.1667, 0.2255], ["Si", 0.5, 0.5, 0.2255], ["Si", 0.6667, 0.8333, 0.2255], ["Si", 0.5, 1.0, 0.2255], ["Si", 0.6667, 0.3333, 0.2255], ["Si", 0.8333, 0.6667, 0.2255], ["Si", 0.8333, 0.1667, 0.2255], ["C", 0.1667, 0.6667, 0.2396], ["C", 0.3333, 0.0, 0.2396], ["C", 0.1667, 0.1667, 0.2396], ["C", 0.3333, 0.5, 0.2396], ["C", 0.5, 0.8333, 0.2396], ["C", 0.5, 0.3333, 0.2396], ["C", 0.6667, 0.6667, 0.2396], ["C", 0.8333, 0.0, 0.2396], ["C", 0.6667, 0.1667, 0.2396], ["C", 0.8333, 0.5, 0.2396], ["C", 0.0, 0.8333, 0.2396], ["C", 0.0, 0.3333, 0.2396], ["H", 0.1667, 0.6667, 0.2636], ["H", 0.3333, 0.0, 0.2636], ["H", 0.1667, 0.1667, 0.2636], ["H", 0.3333, 0.5, 0.2636], ["H", 0.5, 0.8333, 0.2636], ["H", 0.5, 0.3333, 0.2636], ["H", 0.6667, 0.6667, 0.2636], ["H", 0.8333, 0.0, 0.2636], ["H", 0.6667, 0.1667, 0.2636], ["H", 0.8333, 0.5, 0.2636], ["H", 0.0, 0.8333, 0.2636], ["H", 0.0, 0.3333, 0.2636], ["O", 0.1316, 0.3449, 0.8474], ["Zr", 0.18, 0.9972, 0.6799], ["O", 0.6408, 0.787, 0.8238], ["O", 0.4622, 0.4608, 0.8372], ["O", 0.4994, 0.4946, 0.6496], ["O", 0.8101, 0.9693, 0.9027], ["O", 0.0376, 0.5575, 0.9082], ["Zr", 0.812, 0.8484, 0.6802], ["O", 0.5112, 0.9911, 0.6509], ["O", 0.6711, 0.6728, 0.9131], ["O", 0.2333, 0.6313, 0.7784], ["O", 0.4898, 0.9469, 0.8301], ["O", 0.5564, 0.9835, 0.708], ["O", 0.5448, 0.4364, 0.7781], ["Zr", 0.4809, 0.7907, 0.6834], ["O", 0.4874, 0.7379, 0.8791], ["O", 0.5337, 0.2113, 0.7043], ["Zr", 0.8577, 0.8615, 0.9332], ["Zr", 0.9393, 0.622, 0.8717], ["O", 0.1492, 0.3256, 0.6505], ["O", 0.1625, 0.3399, 0.9642], ["O", 0.7426, 0.465, 0.8912], ["Er", 0.7316, 0.8008, 0.8669], ["O", 0.9981, 0.0009, 0.651], ["O", 0.0922, 0.3317, 0.7274], ["Er", 0.2397, 0.2236, 0.7422], ["O", 0.4865, 0.0735, 0.8838], ["O", 0.5049, 0.9603, 0.7735], ["O", 0.1501, 0.1519, 0.6982], ["O", 0.4919, 0.5025, 0.9612], ["O", 0.3432, 0.4818, 0.9067], ["O", 0.3173, 0.1752, 0.9636], ["O", 0.2239, 0.1114, 0.8305], ["O", 0.9603, 0.8187, 0.8973], ["Zr", 0.2652, 0.2905, 0.9301], ["Er", 0.0279, 0.8156, 0.7459], ["O", 0.2174, 0.2966, 0.7892], ["O", 0.6592, 0.3247, 0.6515], ["Zr", 0.6067, 0.5823, 0.7379], ["O", 0.3342, 0.821, 0.9137], ["Er", 0.0847, 0.4743, 0.8132], ["O", 0.4245, 0.4049, 0.7184], ["O", 0.4712, 0.3076, 0.9163], ["O", 0.7584, 0.1737, 0.8451], ["Zr", 0.645, 0.1186, 0.8051], ["Zr", 0.663, 0.1577, 0.679], ["O", 0.9752, 0.4244, 0.7688], ["Zr", 0.1664, 0.6904, 0.9397], ["Zr", 0.6624, 0.2585, 0.8708], ["O", 0.9768, 0.8293, 0.6999], ["Zr", 0.647, 0.4806, 0.9315], ["O", 0.0692, 0.2671, 0.9119], ["O", 0.8431, 0.1846, 0.9646], ["O", 0.8296, 0.6877, 0.65], ["O", 0.8057, 0.2545, 0.9018], ["Zr", 0.8708, 0.2427, 0.7494], ["O", 0.011, 0.5062, 0.9654], ["O", 0.7018, 0.5186, 0.7016], ["Er", 0.6886, 0.6347, 0.8038], ["O", 0.0523, 0.0132, 0.7697], ["O", 0.3177, 0.6616, 0.9635], ["O", 0.8334, 0.1693, 0.6504], ["O", 0.1565, 0.836, 0.6514], ["Zr", 0.5173, 0.3742, 0.6814], ["O", 0.8082, 0.6796, 0.7603], ["O", 0.8676, 0.1427, 0.791], ["O", 0.3467, 0.6804, 0.6501], ["O", 0.576, 0.2505, 0.826], ["O", 0.6775, 0.356, 0.9624], ["O", 0.3392, 0.1661, 0.6523], ["Er", 0.4905, 0.7046, 0.929], ["O", 0.0497, 0.6385, 0.7241], ["O", 0.1682, 0.85, 0.9631], ["O", 0.6743, 0.834, 0.962], ["O", 0.2079, 0.1012, 0.9037], ["O", 0.4983, 0.0104, 0.9632], ["Zr", 0.467, 0.069, 0.7407], ["O", 0.9337, 0.486, 0.8423], ["Zr", 0.165, 0.5533, 0.738], ["Zr", 0.3353, 0.5059, 0.8616], ["O", 0.995, 0.9997, 0.9635], ["O", 0.2559, 0.979, 0.7212], ["O", 0.1677, 0.8193, 0.8624], ["O", 0.5519, 0.6801, 0.7677], ["O", 0.6246, 0.7331, 0.7039], ["Zr", 0.4146, 0.285, 0.8067], ["O", 0.8297, 0.6855, 0.8442], ["O", 0.8253, 0.6691, 0.9612], ["O", 0.2873, 0.6444, 0.839], ["O", 0.8473, 0.2815, 0.7041], ["O", 0.994, 0.4954, 0.6508], ["Zr", 0.3796, 0.8483, 0.8664], ["O", 0.6786, 0.2172, 0.7621], ["O", 0.3766, 0.1528, 0.7696], ["O", 0.3376, 0.6726, 0.7137], ["Er", 0.9197, 0.5913, 0.6822], ["Zr", 0.0094, 0.2225, 0.6838], ["Zr", 0.9527, 0.3334, 0.9347], ["O", 0.858, 0.03, 0.7016], ["Er", 0.9263, 0.173, 0.8738], ["O", 0.6609, 0.8389, 0.6495], ["Zr", 0.0503, 0.1151, 0.8056], ["Er", 0.3937, 0.0665, 0.9299], ["O", 0.9559, 0.007, 0.8479], ["Zr", 0.1219, 0.9824, 0.8678], ["Er", 0.4525, 0.7624, 0.797]]}, "structure_after_r2scan": {"lattice_angstrom": [[9.228, 5.328, 0.0], [-9.228, 5.328, 0.0], [0.0, 0.0, 44.662]], "sites_fractional": [["Si", 0.9996, 0.4979, 0.6148], ["Si", 0.1648, 0.8299, 0.6142], ["Si", 0.0008, 0.9989, 0.6137], ["Si", 0.165, 0.3321, 0.6144], ["Si", 0.334, 0.666, 0.614], ["Si", 0.3351, 0.1653, 0.6146], ["Si", 0.4992, 0.4982, 0.6137], ["Si", 0.6643, 0.8322, 0.6127], ["Si", 0.5009, 0.9957, 0.6138], ["Si", 0.6667, 0.3309, 0.6138], ["Si", 0.8322, 0.6684, 0.6136], ["Si", 0.8354, 0.1665, 0.6132], ["C", 0.1664, 0.665, 0.6003], ["C", 0.3336, 0.9979, 0.6007], ["C", 0.1681, 0.1658, 0.6005], ["C", 0.3324, 0.4982, 0.6003], ["C", 0.4994, 0.8316, 0.5989], ["C", 0.5002, 0.3313, 0.6], ["C", 0.6651, 0.6658, 0.5996], ["C", 0.834, 0.9989, 0.5999], ["C", 0.6671, 0.1651, 0.5999], ["C", 0.8323, 0.4997, 0.6005], ["C", 0.0003, 0.8329, 0.5995], ["C", 0.0, 0.3328, 0.5995], ["Si", 0.1665, 0.6663, 0.5577], ["Si", 0.3333, 0.9995, 0.5578], ["Si", 0.167, 0.1665, 0.5577], ["Si", 0.3329, 0.4996, 0.5577], ["Si", 0.4997, 0.8329, 0.557], ["Si", 0.4998, 0.3327, 0.5575], ["Si", 0.6662, 0.6663, 0.5573], ["Si", 0.8336, 0.9998, 0.5573], ["Si", 0.6668, 0.1664, 0.5574], ["Si", 0.833, 0.4999, 0.5577], ["Si", 0.0001, 0.8333, 0.5573], ["Si", 0.0001, 0.3335, 0.5574], ["C", 0.1667, 0.5, 0.5432], ["C", 0.3333, 0.8333, 0.5432], ["C", 0.1667, 1.0, 0.5432], ["C", 0.3333, 0.3333, 0.5432], ["C", 0.5, 0.6667, 0.5432], ["C", 0.5, 0.1667, 0.5432], ["C", 0.6667, 0.5, 0.5432], ["C", 0.8333, 0.8333, 0.5432], ["C", 0.6667, 1.0, 0.5432], ["C", 0.8333, 0.3333, 0.5432], ["C", 0.0, 0.6667, 0.5432], ["C", 0.0, 0.1667, 0.5432], ["Si", 0.1667, 0.5, 0.5008], ["Si", 0.3333, 0.8333, 0.5008], ["Si", 0.1667, 1.0, 0.5008], ["Si", 0.3333, 0.3333, 0.5008], ["Si", 0.5, 0.6667, 0.5008], ["Si", 0.5, 0.1667, 0.5008], ["Si", 0.6667, 0.5, 0.5008], ["Si", 0.8333, 0.8333, 0.5008], ["Si", 0.6667, 1.0, 0.5008], ["Si", 0.8333, 0.3333, 0.5008], ["Si", 0.0, 0.6667, 0.5008], ["Si", 0.0, 0.1667, 0.5008], ["C", 0.1667, 0.6667, 0.4867], ["C", 0.3333, 0.0, 0.4867], ["C", 0.1667, 0.1667, 0.4867], ["C", 0.3333, 0.5, 0.4867], ["C", 0.5, 0.8333, 0.4867], ["C", 0.5, 0.3333, 0.4867], ["C", 0.6667, 0.6667, 0.4867], ["C", 0.8333, 0.0, 0.4867], ["C", 0.6667, 0.1667, 0.4867], ["C", 0.8333, 0.5, 0.4867], ["C", 0.0, 0.8333, 0.4867], ["C", 0.0, 0.3333, 0.4867], ["Si", 0.1667, 0.6667, 0.4445], ["Si", 0.3333, 0.0, 0.4445], ["Si", 0.1667, 0.1667, 0.4445], ["Si", 0.3333, 0.5, 0.4445], ["Si", 0.5, 0.8333, 0.4445], ["Si", 0.5, 0.3333, 0.4445], ["Si", 0.6667, 0.6667, 0.4445], ["Si", 0.8333, 0.0, 0.4445], ["Si", 0.6667, 0.1667, 0.4445], ["Si", 0.8333, 0.5, 0.4445], ["Si", 0.0, 0.8333, 0.4445], ["Si", 0.0, 0.3333, 0.4445], ["C", 1.0, 0.5, 0.4305], ["C", 0.1667, 0.8333, 0.4305], ["C", 0.0, 0.0, 0.4305], ["C", 0.1667, 0.3333, 0.4305], ["C", 0.3333, 0.6667, 0.4305], ["C", 0.3333, 0.1667, 0.4305], ["C", 0.5, 0.5, 0.4305], ["C", 0.6667, 0.8333, 0.4305], ["C", 0.5, 1.0, 0.4305], ["C", 0.6667, 0.3333, 0.4305], ["C", 0.8333, 0.6667, 0.4305], ["C", 0.8333, 0.1667, 0.4305], ["Si", 1.0, 0.5, 0.3881], ["Si", 0.1667, 0.8333, 0.3881], ["Si", 0.0, 0.0, 0.3881], ["Si", 0.1667, 0.3333, 0.3881], ["Si", 0.3333, 0.6667, 0.3881], ["Si", 0.3333, 0.1667, 0.3881], ["Si", 0.5, 0.5, 0.3881], ["Si", 0.6667, 0.8333, 0.3881], ["Si", 0.5, 1.0, 0.3881], ["Si", 0.6667, 0.3333, 0.3881], ["Si", 0.8333, 0.6667, 0.3881], ["Si", 0.8333, 0.1667, 0.3881], ["C", 0.1667, 0.6667, 0.374], ["C", 0.3333, 0.0, 0.374], ["C", 0.1667, 0.1667, 0.374], ["C", 0.3333, 0.5, 0.374], ["C", 0.5, 0.8333, 0.374], ["C", 0.5, 0.3333, 0.374], ["C", 0.6667, 0.6667, 0.374], ["C", 0.8333, 0.0, 0.374], ["C", 0.6667, 0.1667, 0.374], ["C", 0.8333, 0.5, 0.374], ["C", 0.0, 0.8333, 0.374], ["C", 0.0, 0.3333, 0.374], ["H", 0.1667, 0.6667, 0.35], ["H", 0.3333, 0.0, 0.35], ["H", 0.1667, 0.1667, 0.35], ["H", 0.3333, 0.5, 0.35], ["H", 0.5, 0.8333, 0.35], ["H", 0.5, 0.3333, 0.35], ["H", 0.6667, 0.6667, 0.35], ["H", 0.8333, 0.0, 0.35], ["H", 0.6667, 0.1667, 0.35], ["H", 0.8333, 0.5, 0.35], ["H", 0.0, 0.8333, 0.35], ["H", 0.0, 0.3333, 0.35], ["Si", 0.0003, 0.4994, 0.0019], ["Si", 0.1673, 0.8393, 0.0003], ["Si", 0.999, 0.0012, 0.9996], ["Si", 0.1651, 0.3335, 0.0003], ["Si", 0.3327, 0.6661, 0.0006], ["Si", 0.3307, 0.1673, 0.0], ["Si", 0.4987, 0.4996, 0.9985], ["Si", 0.6676, 0.8333, 0.9983], ["Si", 0.5009, 0.0027, 0.9991], ["Si", 0.668, 0.3347, 0.9993], ["Si", 0.8325, 0.666, 0.9985], ["Si", 0.8329, 0.1679, 0.0004], ["C", 0.1673, 0.6699, 0.0138], ["C", 0.3338, 0.0024, 0.014], ["C", 0.1649, 0.1671, 0.014], ["C", 0.3334, 0.5, 0.0136], ["C", 0.5008, 0.8338, 0.0128], ["C", 0.4998, 0.3341, 0.0131], ["C", 0.666, 0.666, 0.0129], ["C", 0.832, 0.9999, 0.0134], ["C", 0.6668, 0.1682, 0.0138], ["C", 0.8339, 0.5014, 0.0137], ["C", 0.9983, 0.8335, 0.0133], ["C", 0.0002, 0.3336, 0.0149], ["Si", 0.1669, 0.6676, 0.0565], ["Si", 0.3334, 0.0005, 0.0562], ["Si", 0.1661, 0.1665, 0.0563], ["Si", 0.3337, 0.4999, 0.0562], ["Si", 0.5006, 0.8335, 0.0558], ["Si", 0.5, 0.3336, 0.0558], ["Si", 0.6664, 0.6663, 0.0557], ["Si", 0.8327, 0.9996, 0.056], ["Si", 0.6665, 0.167, 0.0561], ["Si", 0.8331, 0.5003, 0.0562], ["Si", 0.9994, 0.8331, 0.056], ["Si", 0.9999, 0.333, 0.0567], ["C", 0.1667, 0.5, 0.0703], ["C", 0.3333, 0.8333, 0.0703], ["C", 0.1667, 1.0, 0.0703], ["C", 0.3333, 0.3333, 0.0703], ["C", 0.5, 0.6667, 0.0703], ["C", 0.5, 0.1667, 0.0703], ["C", 0.6667, 0.5, 0.0703], ["C", 0.8333, 0.8333, 0.0703], ["C", 0.6667, 1.0, 0.0703], ["C", 0.8333, 0.3333, 0.0703], ["C", 0.0, 0.6667, 0.0703], ["C", 0.0, 0.1667, 0.0703], ["Si", 0.1667, 0.5, 0.1128], ["Si", 0.3333, 0.8333, 0.1128], ["Si", 0.1667, 1.0, 0.1128], ["Si", 0.3333, 0.3333, 0.1128], ["Si", 0.5, 0.6667, 0.1128], ["Si", 0.5, 0.1667, 0.1128], ["Si", 0.6667, 0.5, 0.1128], ["Si", 0.8333, 0.8333, 0.1128], ["Si", 0.6667, 1.0, 0.1128], ["Si", 0.8333, 0.3333, 0.1128], ["Si", 0.0, 0.6667, 0.1128], ["Si", 0.0, 0.1667, 0.1128], ["C", 0.1667, 0.6667, 0.1269], ["C", 0.3333, 0.0, 0.1269], ["C", 0.1667, 0.1667, 0.1269], ["C", 0.3333, 0.5, 0.1269], ["C", 0.5, 0.8333, 0.1269], ["C", 0.5, 0.3333, 0.1269], ["C", 0.6667, 0.6667, 0.1269], ["C", 0.8333, 0.0, 0.1269], ["C", 0.6667, 0.1667, 0.1269], ["C", 0.8333, 0.5, 0.1269], ["C", 0.0, 0.8333, 0.1269], ["C", 0.0, 0.3333, 0.1269], ["Si", 0.1667, 0.6667, 0.1691], ["Si", 0.3333, 0.0, 0.1691], ["Si", 0.1667, 0.1667, 0.1691], ["Si", 0.3333, 0.5, 0.1691], ["Si", 0.5, 0.8333, 0.1691], ["Si", 0.5, 0.3333, 0.1691], ["Si", 0.6667, 0.6667, 0.1691], ["Si", 0.8333, 0.0, 0.1691], ["Si", 0.6667, 0.1667, 0.1691], ["Si", 0.8333, 0.5, 0.1691], ["Si", 0.0, 0.8333, 0.1691], ["Si", 0.0, 0.3333, 0.1691], ["C", 1.0, 0.5, 0.1831], ["C", 0.1667, 0.8333, 0.1831], ["C", 0.0, 0.0, 0.1831], ["C", 0.1667, 0.3333, 0.1831], ["C", 0.3333, 0.6667, 0.1831], ["C", 0.3333, 0.1667, 0.1831], ["C", 0.5, 0.5, 0.1831], ["C", 0.6667, 0.8333, 0.1831], ["C", 0.5, 1.0, 0.1831], ["C", 0.6667, 0.3333, 0.1831], ["C", 0.8333, 0.6667, 0.1831], ["C", 0.8333, 0.1667, 0.1831], ["Si", 1.0, 0.5, 0.2255], ["Si", 0.1667, 0.8333, 0.2255], ["Si", 0.0, 0.0, 0.2255], ["Si", 0.1667, 0.3333, 0.2255], ["Si", 0.3333, 0.6667, 0.2255], ["Si", 0.3333, 0.1667, 0.2255], ["Si", 0.5, 0.5, 0.2255], ["Si", 0.6667, 0.8333, 0.2255], ["Si", 0.5, 1.0, 0.2255], ["Si", 0.6667, 0.3333, 0.2255], ["Si", 0.8333, 0.6667, 0.2255], ["Si", 0.8333, 0.1667, 0.2255], ["C", 0.1667, 0.6667, 0.2396], ["C", 0.3333, 0.0, 0.2396], ["C", 0.1667, 0.1667, 0.2396], ["C", 0.3333, 0.5, 0.2396], ["C", 0.5, 0.8333, 0.2396], ["C", 0.5, 0.3333, 0.2396], ["C", 0.6667, 0.6667, 0.2396], ["C", 0.8333, 0.0, 0.2396], ["C", 0.6667, 0.1667, 0.2396], ["C", 0.8333, 0.5, 0.2396], ["C", 0.0, 0.8333, 0.2396], ["C", 0.0, 0.3333, 0.2396], ["H", 0.1667, 0.6667, 0.2636], ["H", 0.3333, 0.0, 0.2636], ["H", 0.1667, 0.1667, 0.2636], ["H", 0.3333, 0.5, 0.2636], ["H", 0.5, 0.8333, 0.2636], ["H", 0.5, 0.3333, 0.2636], ["H", 0.6667, 0.6667, 0.2636], ["H", 0.8333, 0.0, 0.2636], ["H", 0.6667, 0.1667, 0.2636], ["H", 0.8333, 0.5, 0.2636], ["H", 0.0, 0.8333, 0.2636], ["H", 0.0, 0.3333, 0.2636], ["O", 0.1322, 0.3268, 0.8456], ["Zr", 0.185, 0.9939, 0.6797], ["O", 0.6464, 0.7807, 0.8237], ["O", 0.4672, 0.4542, 0.8366], ["O", 0.5025, 0.49, 0.6502], ["O", 0.8153, 0.9588, 0.9011], ["O", 0.0453, 0.5481, 0.9079], ["Zr", 0.813, 0.8401, 0.6802], ["O", 0.5136, 0.9905, 0.6506], ["O", 0.672, 0.663, 0.9125], ["O", 0.2367, 0.6185, 0.7793], ["O", 0.4933, 0.9312, 0.8307], ["O", 0.5567, 0.9725, 0.7076], ["O", 0.5656, 0.4312, 0.779], ["Zr", 0.4809, 0.7782, 0.684], ["O", 0.4902, 0.7247, 0.8795], ["O", 0.5384, 0.2036, 0.7046], ["Zr", 0.8582, 0.8516, 0.933], ["Zr", 0.9422, 0.6103, 0.872], ["O", 0.1502, 0.3233, 0.6508], ["O", 0.1614, 0.3333, 0.9634], ["O", 0.7461, 0.4522, 0.8915], ["Er", 0.733, 0.7874, 0.8668], ["O", 0.9998, 0.9975, 0.6513], ["O", 0.0969, 0.3226, 0.7283], ["Er", 0.2448, 0.2143, 0.7423], ["O", 0.4917, 0.0622, 0.8844], ["O", 0.4995, 0.9431, 0.774], ["O", 0.1533, 0.1463, 0.6987], ["O", 0.4935, 0.4975, 0.9608], ["O", 0.3473, 0.4694, 0.9064], ["O", 0.3181, 0.1657, 0.9633], ["O", 0.2328, 0.1022, 0.8309], ["O", 0.9632, 0.8057, 0.8974], ["Zr", 0.2659, 0.2771, 0.9301], ["Er", 0.0325, 0.8122, 0.7454], ["O", 0.2324, 0.2899, 0.7887], ["O", 0.6593, 0.3173, 0.6515], ["Zr", 0.6126, 0.5733, 0.7386], ["O", 0.3376, 0.8142, 0.9139], ["Er", 0.0876, 0.4611, 0.8133], ["O", 0.4319, 0.3946, 0.7195], ["O", 0.4732, 0.2962, 0.9164], ["O", 0.7634, 0.1589, 0.8455], ["Zr", 0.6487, 0.1026, 0.8058], ["Zr", 0.6657, 0.1501, 0.6788], ["O", 0.9771, 0.4143, 0.7694], ["Zr", 0.1692, 0.6845, 0.9399], ["Zr", 0.6677, 0.2449, 0.8713], ["O", 0.9812, 0.8248, 0.7001], ["Zr", 0.6482, 0.4707, 0.9314], ["O", 0.0748, 0.2541, 0.9107], ["O", 0.8432, 0.1808, 0.964], ["O", 0.8334, 0.6835, 0.6503], ["O", 0.8161, 0.2453, 0.9013], ["Zr", 0.8777, 0.2309, 0.7498], ["O", 0.0122, 0.5001, 0.9648], ["O", 0.7096, 0.5136, 0.7016], ["Er", 0.697, 0.6317, 0.8036], ["O", 0.0656, 0.0094, 0.7697], ["O", 0.3222, 0.6577, 0.9632], ["O", 0.8357, 0.1657, 0.6504], ["O", 0.1569, 0.8329, 0.6512], ["Zr", 0.5232, 0.3685, 0.6814], ["O", 0.8156, 0.6826, 0.7606], ["O", 0.8816, 0.1362, 0.7915], ["O", 0.348, 0.677, 0.6502], ["O", 0.5798, 0.2338, 0.8262], ["O", 0.676, 0.3501, 0.9627], ["O", 0.34, 0.1624, 0.6523], ["Er", 0.4898, 0.6874, 0.929], ["O", 0.053, 0.6344, 0.7247], ["O", 0.1705, 0.8453, 0.9627], ["O", 0.6719, 0.8256, 0.9612], ["O", 0.2127, 0.0879, 0.9038], ["O", 0.4986, 0.008, 0.9632], ["Zr", 0.4707, 0.0574, 0.7408], ["O", 0.9429, 0.479, 0.8423], ["Zr", 0.1648, 0.544, 0.7388], ["Zr", 0.3366, 0.491, 0.8613], ["O", 0.9935, 0.9943, 0.9628], ["O", 0.2595, 0.9733, 0.7212], ["O", 0.1707, 0.8069, 0.8619], ["O", 0.5492, 0.663, 0.7686], ["O", 0.6269, 0.7228, 0.7043], ["Zr", 0.4254, 0.2785, 0.8061], ["O", 0.8302, 0.6724, 0.8444], ["O", 0.8263, 0.6639, 0.9611], ["O", 0.2897, 0.6291, 0.8389], ["O", 0.8511, 0.2698, 0.7047], ["O", 0.9928, 0.4955, 0.6509], ["Zr", 0.3821, 0.8347, 0.867], ["O", 0.6821, 0.1965, 0.7626], ["O", 0.3858, 0.1505, 0.7688], ["O", 0.3377, 0.6587, 0.7141], ["Er", 0.928, 0.5947, 0.6825], ["Zr", 0.012, 0.2148, 0.6838], ["Zr", 0.9625, 0.3259, 0.9344], ["O", 0.8594, 0.0216, 0.7016], ["Er", 0.9305, 0.1588, 0.8734], ["O", 0.6626, 0.8342, 0.6499], ["Zr", 0.0629, 0.1105, 0.8061], ["Er", 0.3942, 0.0564, 0.9298], ["O", 0.9614, 0.9947, 0.8477], ["Zr", 0.1267, 0.9709, 0.8677], ["Er", 0.4539, 0.7491, 0.7976]]}, "definitions": "The barrier for holes is the channel's valence edge less the insulator's, and that for electrons is the insulator's conduction edge less the channel's. By our own rule, the glass's valence edge passes over one filled level for every 20 anions, which in oxides usually puts it 0.2 to 0.7 eV under the highest, and with nitrogen can put it further. Its conduction edge passes over up to as many empty levels that are spread over fewer than ten atoms.", "run_times": ["r²SCAN and HSE06 on the channel's crystal in our DFT code (8 atoms): 8 s on 16 vCPUs (Intel Xeon).", "melt, quench and vibrations of the glass with PET-MAD, 6 runs (97 atoms): 1,962 to 2,021 s each on 4 vCPUs (AMD EPYC).", "r²SCAN relaxation of the glass in our DFT code, 6 runs (97 atoms): 93 to 653 s each on 16 vCPUs (AMD EPYC, Intel Xeon).", "levels of the glass in our DFT code, once with HSE06 and twice with dielectric-dependent PBE0, 6 runs (97 atoms): 244 to 417 s each on 16 vCPUs (AMD EPYC, Intel Xeon).", "melt and quench of the insulator on the channel with PET-MAD, 10 runs (274 atoms): 633 to 9,001 s each on 16 vCPUs (AMD EPYC, Intel Xeon).", "r²SCAN relaxation of the stack in our DFT code, 10 runs (370 atoms): 206 to 594 s each on 16 vCPUs (AMD EPYC, Intel Xeon)."]}